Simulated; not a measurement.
{"formula": "BaY2MnS5", "space_group": "I4/mcm", "property": "band gap", "method": {"name": "HSE06, without phonons or spin–orbit coupling", "program": "dft", "known_error": "In our tests on eight chalcogenides of divalent manganese, HSE06 missed the measured gap by 0.3 eV on average, and was about 1 eV too narrow in the one oxide."}, "notes": ["Coordinates of k are in the reciprocal axes of the conventional cell.", "The remaining notes are on the crystal's structure and ground state.", "r²SCAN can choose the wrong magnetic order, or give one to a crystal that really has none."], "structure": {"cell": {"a": 7.721, "c": 13.65}, "sites": [["Ba", "4a", 0, 0, 0.25], ["Y", "8h", 0.1621, 0.6621, 0], ["Mn", "4b", 0, 0.5, 0.25], ["S", "4c", 0, 0, 0], ["S", "16l", 0.1508, 0.6508, 0.3706]], "relaxed_in": "r²SCAN", "starting_structure": "a guess, made by putting other elements into another crystal's structure, and relaxing or resizing it with learned potentials"}, "values": {"band_gap_eV": 2.09, "gap_type": "direct", "valence_top_at": "zone-boundary point k = (0, 0, 1)", "conduction_bottom_at": "zone-boundary point k = (0, 0, 1)", "least_direct_gap_eV": 2.09}, "ground_state": {"method": "r²SCAN", "program": "dft", "energy_above_hull_meV_per_atom": 78, "band_gap_eV": 1.56, "magnetic_order": "antiferromagnetic"}, "run_times": {"this_property": ["HSE06 single point with band energies (18 atoms, 16 k-points, bands at 4 k-points, spin-polarised): 63 s on 16 vCPUs (AMD EPYC)."]}}